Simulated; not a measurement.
{"formula": "RbHoGeS3", "space_group": "P2_1/m", "property": "effective masses", "method": {"name": "r²SCAN+rVV10 without spin–orbit coupling or phonons, as the bare bands' conductivity masses, averaged over each edge's carriers at 300 K", "program": "Our DFT code and BoltzTraP2 26.3.1", "known_error": "We have no test with 4f electrons in the core, and in our tests against HSE06 with spin–orbit coupling, r²SCAN's mean masses were 8% off for the electrons of 12 semiconductors and 13% off for the holes of nine, which were mostly too light."}, "notes": ["A carrier's mass is the harmonic mean over directions.", "The distance to the next band is the least at one k-point, among the states within 0.1 eV of the edge.", "Real 4f levels, which are left out, can lie within the gap, and then take the place of a band edge.", "Values are capped at 50 mₑ. A heavier mass is only rough, and the interpolation's noise can make it far too light.", "Coordinates of k are in the reciprocal axes of the conventional cell.", "The remaining notes are on the crystal's structure and ground state.", "Ho is calculated as trivalent, with its 4f electrons held in the core, so their moment and levels are left out. Its PAW file is pslibrary's, regenerated with an added f projector that was set by agreement with VASP.", "The gap in r²SCAN+rVV10 is typically 20 to 30% too narrow, by our tests."], "values": {"electron_mass_mₑ": 0.51, "electron_masses_by_direction_mₑ": {"along b": 0.18, "at 13° from a": 5.0, "at 13° from the normal to the ab plane": 19}, "electron_density_of_states_mass_mₑ": 1.7, "effective_density_of_conduction_states_at_300_K_per_cm3": 5.8e+19, "conduction_bottom_at": "Γ", "distance_to_the_next_conduction_band_eV": 0.77, "hole_mass_mₑ": 0.99, "hole_masses_by_direction_mₑ": {"along b": 0.41, "along [101]": 1.7, "at 15° from [10−1]": "over 50"}, "hole_density_of_states_mass_mₑ": 4.2, "effective_density_of_valence_states_at_300_K_per_cm3": 2.2e+20, "valence_top_at": "near k = (0.5, 0.11, −0.5)", "distance_to_the_next_valence_band_eV": 0.7}, "structure": {"cell": {"a": 8.394, "b": 3.865, "c": 10.75, "beta": 109.98}, "sites": [["Rb", "2e", 0.2359, 0.25, 0.2785], ["Ho", "2e", 0.6365, 0.25, 0.1542], ["Ge", "2e", 0.1322, 0.25, 0.5607], ["S", "2e", 0.1163, 0.25, 0.7709], ["S", "2e", 0.5995, 0.25, 0.8969], ["S", "2e", 0.6708, 0.25, 0.4178]], "relaxed_in": "r²SCAN+rVV10", "starting_structure": "a calculated one from the Open Quantum Materials Database"}, "ground_state": {"method": "r²SCAN+rVV10", "program": "our DFT code", "energy_above_hull_meV_per_atom": 36, "magnetic_order_without_4f_moments": "none"}, "notes_on_the_results": {"notes": ["The valence band comes within 0.02 eV of its top at a point near k = (0.06, 0.1, −0.07) too.", "Holes, whose edge lies at a point near k = (0.5, 0.11, −0.5): 0.41 mₑ along b, 1.73 along [101] and 280 at 15° from [10−1], with a harmonic mean of 0.99. Their band comes within 0.02 eV of that edge at a point near k = (0.06, 0.1, −0.07). Their density-of-states mass, with all bands and valleys, is 4.21 mₑ. At the edge's own wavevector, the next band lies 1.06 eV lower. Among the states within 0.1 eV of the edge, that vertical distance falls to about 0.70 eV."]}, "run_times": {"this_property": ["Our DFT code, r²SCAN+rVV10 single point with band energies, 6 runs (12 atoms, 30 k-points): from 9 s (bands at 191 k-points) to 33 s (bands at 255 k-points) on 16 vCPUs, summing to 2.2 min.", "Our DFT code, r²SCAN+rVV10 single point with band energies (12 atoms, 30 k-points, bands at 1 k-point): 12 s on 4 vCPUs (Intel Xeon).", "BoltzTraP2, band interpolation and Boltzmann transport (12 atoms, 2 bands, 709 irreducible k-points): 17 s on 4 vCPUs (AMD EPYC).", "Together these used 37 vCPU-minutes."]}}